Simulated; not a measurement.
{"formula": "Sr2RhHfO6", "space_group": "C2/m", "property": "relaxed structure and formation energy", "method": {"name": "r²SCAN", "program": "dft", "known_error": "On oxides and halides in our tests, it missed measured formation enthalpies by 0.07 eV per atom and volumes by 1% on average. Its competing phases and elements may have used one too. Put on one zero, their energies agreed within 0.13 meV per atom in nine of ten, but about one magnetic run in fifty ended in another state."}, "notes": ["A learned potential took the relaxation's first steps, and DFT finished it. No distortion of lower symmetry was looked for, except any that an order of spins or orbitals brings, so the crystal may be unstable against one.", "The values with spin–orbit coupling rest on a further run, with no atom moved and the spins started along c. All the others leave it out.", "The hull is built from a list of measured and predicted phases of these elements, in the same method. Most of those were relaxed by a learned potential and then loosely by DFT, which in a few left the potential's cell as it was.", "In our tests the cohesive energies of 22 transition metals missed by 0.4 eV per atom on average, and a compound carries its elements' errors in proportion.", "The states at the Fermi level are averaged over about 0.1 eV.", "A label such as O1 counts that element's sites, in the structure's order.", "Our list of phases has no other structure of this formula, so none was compared.", "Without a U, r²SCAN can turn an insulating oxide or halide with moments into a metal.", "The magnetic orders were compared without spin–orbit coupling, which is strong on Rh, and can change which is lowest.", "r²SCAN can give a metal moments that are too large, or that the real one lacks, and can choose the wrong order."], "structure": {"cell": {"a": 9.782, "b": 5.649, "c": 5.696, "beta": 125.46}, "sites": [["Sr", "4i", 0.2511, 0, 0.7546], ["Rh", "2a", 0, 0, 0], ["Hf", "2d", 0, 0.5, 0.5], ["O", "4i", 0.2453, 0, 0.2998], ["O", "8j", 0.0287, 0.2461, 0.7829]], "relaxed_in": "r²SCAN", "before_relaxation": {"source": "a calculated one, made by putting other elements into a structure from the Materials Project or the Crystallography Open Database and relaxing it with the learned potential PET-OMat", "space_group": "C2/m", "cell": {"a": 9.853, "b": 5.685, "c": 5.724, "beta": 125.3}, "sites": [["Sr", "4i", 0.2508, 0, 0.7555], ["Rh", "2a", 0, 0, 0], ["Hf", "2d", 0, 0.5, 0.5], ["O", "4i", 0.2463, 0, 0.3027], ["O", "8j", 0.0299, 0.2467, 0.7838]]}}, "values": {"formation_energy_eV_per_atom": -2.752, "energy_above_hull_meV_per_atom": 0, "cohesive_energy_eV_per_atom": 6.0, "band_gap_eV": 0.0, "states_at_fermi_level_per_eV_per_atom": 0.38, "unenhanced_sommerfeld_coefficient_mJ_per_K2_per_mol_of_atoms": 0.9, "density_g_per_cm3": 7.16, "volume_Å3_per_atom": 12.82, "magnetic_order": "ferromagnetic", "kind_of_order_is_decided_in_this_method": true, "net_moment_μB_per_formula_unit": 1.0, "formation_energy_with_spin_orbit_eV_per_atom": -2.753, "band_gap_with_spin_orbit_eV": 0.0, "states_at_fermi_level_with_spin_orbit_per_eV_per_atom": 0.39, "dimensions_of_bonding": 3, "is_polar": false, "nearest_neighbours_Å": {"Rh–O": 1.98, "Hf–O": 2.05, "Sr–O": 2.56}, "neighbours": {"Sr": "12 O at 2.56 to 3.14 Å [SrO₁₂ cuboctahedron]", "Rh": "6 O (2 at 1.98 and 4 at 1.99 Å) [RhO₆ octahedron]", "Hf": "6 O at 2.05 Å [HfO₆ octahedron]", "O1": "1 Rh at 1.98 Å, 1 Hf at 2.05 Å (Rh–O–Hf 162°) and 4 Sr (1 at 2.56, 2 at 2.84 and 1 at 3.14 Å)", "O2": "1 Rh at 1.99 Å, 1 Hf at 2.05 Å (Rh–O–Hf 167°) and 4 Sr (2 at 2.66, 1 at 2.99 and 1 at 3.01 Å)"}, "shortest_distances_of_other_pairs_Å": {"Sr–Rh": 3.45, "Sr–Hf": 3.46, "Sr–Sr": 3.97, "Rh–Hf": 3.98}, "lowest_mixture_of_other_formulas": [{"formula": "SrHfO3", "space_group": "Pnma", "share_of_atoms": 0.5, "formation_energy_eV_per_atom": -3.652, "structure_is_from": "the Materials Project"}, {"formula": "SrRhO3", "space_group": "Cmcm", "share_of_atoms": 0.5, "formation_energy_eV_per_atom": -1.853, "structure_is_by_analogy": true}], "energy_above_that_mixture_meV_per_atom": 0}, "notes_on_the_results": {"notes": ["The formation energy is relative to fcc Sr (ferromagnetic in r²SCAN, unlike the real metal; the moments lower it by about 8 meV per atom), fcc Rh, hcp Hf and O₂ molecules."]}, "run_times": {"relaxation_and_ground_state": ["The learned potential PET-MAD, first guess at the structure, which DFT may not use (10 atoms): 12 s on 4 vCPUs (AMD EPYC).", "r²SCAN single point, 14 runs: from 7 s (10 atoms, 4×4×4 k-mesh, spin-polarised) to 1.9 min (20 atoms, 108 k-points, spin-polarised, light settings) on 4 vCPUs, summing to 7.3 min.", "r²SCAN single point, 3 runs (spin-polarised): from 4 s (20 atoms, 108 k-points, light settings) to 5 s (40 atoms, 200 k-points) on one H100 GPU, summing to 13 s.", "r²SCAN single point (40 atoms, 60 k-points, spin-polarised, light settings): 16 s on 16 vCPUs (AMD EPYC).", "r²SCAN relaxation (10 atoms, 300 k-points, spin-polarised, 5 steps): 22 s on 4 vCPUs (AMD EPYC 9R05).", "r²SCAN relaxation (40 atoms, 200 k-points, spin-polarised, 4 steps): 2.3 min on 16 vCPUs (AMD EPYC).", "r²SCAN relaxation (20 atoms, 400 k-points, spin-polarised, 4 steps): 6 s on one H100 GPU.", "r²SCAN single point with band energies (10 atoms, 800 k-points, bands at 418 k-points, spin-polarised): 3.7 min on 4 vCPUs (Intel Xeon Platinum 8259CL).", "r²SCAN single point with band energies (10 atoms, 800 k-points, bands at 47 k-points, spin-polarised): 4 s on one H100 GPU.", "r²SCAN single point with density of states (10 atoms, 5×5×5 k-mesh, 10×10×10 k-mesh for the density of states, spin-polarised): 10 s on 16 vCPUs (AMD EPYC).", "r²SCAN+SOC single point with density of states (10 atoms, 5×5×5 k-mesh, 10×10×10 k-mesh for the density of states): 66 s on 16 vCPUs (AMD EPYC).", "Together these used 1.8 vCPU-hours and 23 s of an H100."]}}